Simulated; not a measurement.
{"formula": "YPdF6", "space_group": "P-1", "property": "lattice thermal conductivity", "of": {"temperature_K": 600}, "method": {"name": "the phonons' Boltzmann equation with three-phonon, four-phonon and isotope scattering but none by spins, and wave-like tunnelling between branches, on forces from r²SCAN", "program": "The DFT code, phono3py 4.13 and FourPhonon 1.3, with our own scripts for the force constants", "known_error": "In our tests near 300 K, some in PBEsol, crystals that were too anharmonic for this method or had imaginary modes came out at 0.3 to 4 times the measured value."}, "notes": ["The crystal is taken as perfectly ordered, and any mixing of its elements on one kind of site, as in a solid solution, would usually lower the conductivity, and greatly if their masses differ widely.", "The forces are those of the antiferromagnetic state that was calculated, at 0 K. Heat that the spins carry is left out, and so is their scattering of phonons. That scattering would lower the lattice's part, above all where the spins are disordered. In our test at 300 K, MnF₂, MnO and MnTe, and NiO and Fe₂O₃ with a U, came out at 0.7 to 1.4 times their measured conductivities, but Cr₂O₃ at 3.4 times.", "An element's sites are numbered in the order in which the structure lists them.", "Wavevectors q are in the reciprocal axes of the conventional cell.", "The remaining notes are on the crystal's structure and ground state.", "r²SCAN can choose the wrong magnetic order, or give one to a crystal that really has none."], "caution": "Some of these results are doubtful; see the notes after them.", "values": {"conductivity_W_per_m_K": null}, "structure": {"cell": {"a": 5.112, "b": 5.278, "c": 5.704, "alpha": 90.11, "beta": 115.66, "gamma": 117.79}, "sites": [["Y", "1a", 0, 0, 0], ["Pd", "1g", 0, 0.5, 0.5], ["F", "2i", 0.141, 0.4034, 0.2605], ["F", "2i", 0.1497, 0.2711, 0.7364], ["F", "2i", 0.4885, 0.8925, 0.7518]], "relaxed_in": "r²SCAN", "starting_structure": "a calculated one from the Alexandria database"}, "ground_state": {"method": "r²SCAN", "program": "dft", "energy_above_hull_meV_per_atom": 108, "magnetic_order": "antiferromagnetic"}, "notes_on_the_results": {"notes": ["The conductivity isn't settled, since in displacements as large as thermal motion's at 600 K the cubic forces are 31.3% of the harmonic ones, and we trust force constants of the lattice at rest only up to 30%. The fitted force constants give no imaginary phonon.", "Its phonons' widths are on average 13.9% of their frequencies, where we trust this perturbation theory only up to 8%. The solution itself came to 1.29 W/(m K), as a mean over directions. That and the figures below may be far off, and count as no values. In our tests, crystals that were too anharmonic mostly came out at 0.4 to 0.9 times their measured conductivities, but CuI at 4 times. The force constants were fitted to the forces in 86 randomly displaced supercells, with Born charges found by perturbation theory with PBEsol+U, on the crystal as relaxed in that, with a U of 3.5 eV on Pd.", "By direction, the solution came to 1.08 W/(m K) along a, 1.29 along b and 1.56 along c, and its principal values are 0.97, 1.28 and 1.61. The lowest lies 13° from the normal to b and c.", "The heat capacity is 2.68 MJ/(m³ K). In displacements as large as classical thermal motion's, the cubic forces are 31% of the harmonic ones. The strongest bonds set that figure, which says little of a loosely held atom. Over all the modes, most of which carry little heat, the phonons' widths are on average 13.9% of their frequencies. Four-phonon collisions make 30% of the scattering of those that carry the heat.", "Half of the heat is carried by phonons below 49 cm⁻¹, and nine tenths below 296, in a spectrum that reaches 614. Half is carried by free paths of over 2.3 nm, in modes that hold 2.2% of the heat capacity. Half is carried by phonons that are faster than 2.3 km/s, and half by those that live longer than 1.00 ps. These medians follow whichever modes still carry the heat, so more scattering can raise them.", "By frequency, in steps of 50 cm⁻¹ from zero, the shares of the heat are 51, 19, 11, 4, 3, 3, 3, 1 and 1%, with 5% above 450. By branch, counted from the lowest at each wavevector, the first 6 carry 22, 26, 17, 3, 3 and 3%, and the other 18 together 25%.", "These are the 8 modes with the largest shares of the heat on this mesh of 1,331 wavevectors, each with its number of equivalent wavevectors, its frequency, speed and lifetime, and their joint share: branch 3 at q = (1/11, 0, −1/11), ×2, 21 cm⁻¹, 4.0 km/s, 6.0 ps, 1.3%; branch 3 at q = (0, 1/11, 0), ×2, 22 cm⁻¹, 4.1 km/s, 5.5 ps, 1.3%; branch 2 at q = (−1/11, 1/11, 1/11), ×2, 14 cm⁻¹, 2.4 km/s, 18 ps, 1.3%; branch 3 at q = (1/11, −1/11, 0), ×2, 20 cm⁻¹, 3.7 km/s, 6.2 ps, 1.2%; branch 3 at q = (0, 0, 1/11), ×2, 23 cm⁻¹, 3.8 km/s, 6.6 ps, 1.2%; branch 2 at q = (0, 1/11, 0), ×2, 16 cm⁻¹, 2.9 km/s, 9.9 ps, 1.2%; branch 2 at q = (0, 0, 1/11), ×2, 18 cm⁻¹, 3.2 km/s, 7.6 ps, 1.0%; branch 2 at q = (1/11, 0, −1/11), ×2, 18 cm⁻¹, 3.2 km/s, 6.6 ps, 1.0%. The modes nearest Γ also stand for the longer waves that the mesh misses, so their shares, and those of the lowest frequencies, depend on the mesh. The four-phonon rates are sampled at random, so the lifetime and share of a mode that is scattered mostly that way can be far off.", "It would be 28% higher without four-phonon scattering, the same with one isotope of each element, and 1% lower by relaxation times, which treat every collision as resisting the flow. Tunnelling between modes gives 45% of it, or 0.58 W/(m K), which is left out of the shares of the heat above. Our own correction for the longest sound waves, which phono3py's mesh samples poorly, gives 5% of the conductivity. In grains of 100 nm, whose walls scatter every phonon, it is 1.24 W/(m K), or 96% as much. That includes 0.58 W/(m K) of tunnelling, which was calculated again with the walls' scattering added to the modes' widths. Of the heat in those grains, tunnelling aside, half is carried below 53 cm⁻¹ and nine tenths below 305, and the lowest three branches carry 64%. With tunnelling, the conductivity within such a grain is 1.05 W/(m K) along a, 1.25 along b and 1.50 along c. Tunnelling isn't calculated again for the mean values without four-phonon scattering and with one isotope of each element, but is held at 0.58 W/(m K).", "By the fitted force constants, the lowest optical mode at Γ is 99 cm⁻¹, moving the atoms mostly along c, with 81% of its kinetic energy on F (75% on F3) and 18% on Y; and the lowest mode of the waves that double the cell, at q = (1/2, 1/2, 1/2), is 32 cm⁻¹, with 34% of its kinetic energy on Y, 33% on Pd and 33% on F (15% on F3). Under 40 cm⁻¹ the fit can be off by tens of cm⁻¹, and can hide a weak instability. A mode can be low because its atoms are heavy, so these shares needn't show which atom is held most loosely.", "At 600 K its phonons are strongly damped. Heat then also shifts their frequencies, which is left out, and can change the value by a third or more.", "A separate calculation of its harmonic spectrum, by frozen waves, found no imaginary mode at its own wavevectors.", "The remaining notes are on the crystal's structure and ground state.", "The crystal's relaxation began in space group R-3 with 8 atoms in the primitive cell, and didn't keep that symmetry.", "Without a U, the gap in r²SCAN of a compound with moments on an open d shell can be several times too narrow."]}, "run_times": {"this_property": ["Drawing of randomly displaced supercells: 2 s on 4 vCPUs (AMD EPYC).", "r²SCAN single point, 90 runs (spin-polarised): from 8 s (64 atoms, 6 k-points) to 2.6 min (80 atoms, 12 k-points) on 16 vCPUs, summing to 69 min.", "PBEsol+U single point, 4 runs (16 atoms, spin-polarised): from 10 s (24 k-points, light settings) to 22 s (48 k-points) on 4 vCPUs (Intel Xeon), summing to 63 s.", "PBEsol+U single point (16 atoms, 168 k-points, spin-polarised): 34 s on 16 vCPUs (Intel Xeon).", "PBEsol+U search for the lowest filling of the orbitals, 2 runs (16 atoms, spin-polarised, light settings): 11 s (12 k-points) and 32 s (18 k-points) on 4 vCPUs (Intel Xeon).", "PBEsol+U relaxation (16 atoms, 48 k-points, spin-polarised, 10 steps): 32 s on 16 vCPUs (Intel Xeon).", "PBEsol+U single point with band energies, 3 runs (16 atoms, 168 k-points, spin-polarised): from 13 s (bands at 59 k-points) to 46 s (bands at 144 k-points) on 16 vCPUs, summing to 93 s.", "PBEsol+U DFPT permittivity and Born charges with their ground state (16 atoms, 108 k-points, further k-points of its own for the field's response, spin-polarised): 1.7 min on 16 vCPUs (Intel Xeon).", "phono3py and FourPhonon, phonon Boltzmann transport with three-phonon scattering and randomly sampled four-phonon processes, after a fit of force constants to given forces (8 atoms, 1,331 three-phonon q-points): 8.3 min on 16 vCPUs (Intel Xeon).", "Together these used 22 vCPU-hours."]}}